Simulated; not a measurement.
{"material": "amorphous Al₆₀B₄₀ oxide", "nominal_atomic_percent": {"Al": 24.0, "B": 16.0, "O": 60.0}, "how_its_cells_were_made": "The learned potential PET-MAD-S 1.6 cooled 6 melts of about 100 atoms (starting temperature 3000 to 3700 K) at 83 to 100 K/ps, with its pressure corrected to DFT's, to 45% of their starting temperature, and then to 300 K in a few ps. VASP, in r²SCAN+rVV10 without spin, then relaxed each glass's atoms and volume at 0 K. Springs kept the hot anions from pairing. So fast a quench leaves more disorder than a real glass has, and the composition may really crystallise or unmix.", "cell": "Number 4 of 6. One cell's values scatter about the glass's.", "atoms_in_the_cell": {"Al": 24, "B": 16, "O": 60}, "structure": {"method": "A learned potential's quench, last relaxed in r²SCAN+rVV10 by our DFT code.", "cubic_cell_side_angstrom": 10.208, "positions_angstrom": {"Al": [[0.63, 3.27, 3.83], [6.18, 2.0, 9.0], [2.67, 9.77, 9.55], [6.69, 4.5, 7.82], [6.35, 7.97, 3.5], [2.49, 5.09, 1.53], [4.16, 0.06, 3.78], [9.25, 10.12, 3.54], [4.86, 3.64, 0.28], [9.02, 3.1, 7.39], [5.75, 6.87, 6.33], [2.57, 6.31, 5.7], [4.71, 4.57, 5.11], [8.57, 2.59, 1.8], [9.76, 5.13, 2.13], [8.31, 8.69, 5.74], [9.93, 8.2, 8.62], [9.62, 0.12, 0.14], [5.17, 8.91, 9.33], [3.88, 2.88, 2.99], [8.72, 7.6, 1.59], [9.66, 6.06, 6.97], [0.48, 7.28, 4.21], [3.26, 7.7, 2.87]], "B": [[2.03, 3.48, 6.03], [2.56, 7.71, 8.27], [5.1, 5.58, 2.39], [7.33, 0.38, 1.51], [0.65, 5.53, 9.72], [1.7, 1.16, 3.91], [6.6, 6.6, 9.23], [7.23, 4.96, 0.8], [1.2, 9.44, 1.54], [7.78, 0.9, 6.01], [10.05, 0.7, 7.4], [10.1, 3.13, 9.89], [4.94, 0.74, 1.18], [2.21, 1.41, 7.43], [6.19, 9.7, 7.42], [5.63, 1.7, 5.24]], "O": [[6.83, 1.94, 5.87], [6.34, 7.72, 9.93], [3.56, 8.21, 9.11], [1.46, 8.52, 8.49], [5.48, 8.57, 7.35], [9.28, 3.64, 3.02], [0.72, 3.45, 5.62], [6.0, 6.4, 2.99], [7.8, 8.61, 2.68], [0.57, 6.22, 5.64], [8.11, 1.06, 2.5], [2.87, 4.5, 5.57], [2.44, 0.09, 4.15], [8.56, 4.74, 7.02], [2.23, 7.28, 4.21], [1.24, 4.66, 2.7], [9.02, 7.74, 7.14], [5.79, 0.33, 8.46], [2.67, 6.74, 7.39], [8.18, 5.84, 1.5], [2.26, 2.44, 3.65], [4.66, 8.65, 3.36], [10.16, 4.45, 0.22], [0.07, 6.19, 8.67], [5.23, 0.42, 5.09], [9.76, 8.68, 4.64], [5.38, 1.93, 0.41], [0.32, 1.3, 3.85], [5.29, 3.62, 8.8], [2.16, 8.6, 1.88], [2.63, 2.59, 6.87], [1.8, 5.85, 0.1], [7.86, 0.4, 0.26], [7.55, 3.59, 0.9], [3.75, 6.27, 1.98], [4.82, 2.7, 4.75], [6.05, 4.81, 6.17], [7.26, 5.43, 9.62], [10.03, 6.83, 2.63], [0.11, 2.98, 8.58], [10.14, 9.66, 2.03], [2.9, 0.86, 8.42], [6.24, 6.34, 7.94], [7.42, 9.91, 6.88], [1.29, 10.19, 0.36], [6.92, 7.71, 5.21], [1.07, 0.81, 6.88], [4.35, 6.43, 5.37], [6.06, 0.05, 1.75], [9.69, 10.15, 8.49], [8.13, 0.15, 4.88], [4.19, 1.22, 2.39], [4.23, 9.99, 0.33], [9.84, 2.11, 0.56], [3.38, 3.59, 1.25], [4.62, 4.49, 3.29], [7.52, 2.85, 8.29], [5.69, 4.99, 1.14], [9.34, 8.34, 0.06], [9.05, 1.45, 6.68]]}}, "density": {"method": "The volume that VASP's r²SCAN+rVV10 gave after the learned potential's quench.", "known_error": "It was 4% from the measured density (root mean square) in 45 oxide glasses and dense films.", "g_per_cm3": 2.78}, "thermal_conductivity": {"method": "Calculated by the harmonic theory of Allen and Feldman, in r²SCAN+rVV10 without spin, by our plane-wave PAW DFT code. That relaxed the cell's atoms again at its volume, to 0.003 eV/Å, and found its force constants by perturbation theory, at 500 eV and Γ. They were interpolated to 4×4×4 wavevectors, with the long-ranged forces of the Born charges. A mode's diffusivity sums its couplings to the others by the heat flux, and we gave that sum's delta function a Gaussian's standard deviation of 1.7 meV, which is four spacings of the lower half of the modes. The modes have Bose–Einstein statistics, and the structure is frozen at every temperature. Anharmonicity, the long free paths of sound waves, any electrons' heat and a film's interfaces are left out.", "known_error": "It usually reads low, and it failed its check on films. For about 55 bulk oxide glasses at room temperature, it gave a median 0.8 of the measured value, and 0.65 to 1.1 for eight in ten. About a quarter of those were measured as diffusivities, which we multiplied by our own heat capacities. For 19 oxide and nitride films the median was 0.8 too, but that range was 0.5 to 1.6, and it predicted the changes between one laboratory's films no better than assuming none. In–Zn and In–Ga–Zn oxides read 0.45 to 0.75, and no oxide of Hf or Zr could be checked. Other temperatures are nearly unchecked, and the cold values can be much lower still, as Si₃N₄'s was at 100 K.", "at_300_k_w_per_m_k": 1.12, "along_x_y_and_z_at_300_k_w_per_m_k": [1.14, 1.18, 1.04], "by_temperature_w_per_m_k": {"100 K": 0.455, "150 K": 0.698, "200 K": 0.882, "250 K": 1.02, "300 K": 1.12, "400 K": 1.26, "500 K": 1.34, "600 K": 1.39}}, "dielectric_response": {"method": "Perturbation theory in r²SCAN+rVV10 by our DFT code, on a shifted 2×2×2 mesh, with the ions' part from the harmonic modes at Γ. One soft mode can dominate that part in a cell.", "known_error": "These weren't themselves checked against measurements. In 356 oxide cells both constants were a median 2% above those of a method in VASP, whose static constant erred by about 25% against measured oxides. That one was 1.6 to 1.8 times too high for five of nine films with much La or Zr, and only 0.4 to 0.6 of the four highest measured constants, those of Nb₂O₅, SrTa₂O₆, LaLuO₃ and a bismuth borate.", "electronic_dielectric_constant": 2.62, "static_dielectric_constant": 6.72, "mean_born_charges_e": {"Al": 2.79, "B": 2.25, "O": -1.72}}, "run_times": ["r²SCAN+rVV10 relaxation, perturbation theory with a field and Allen–Feldman sums in our DFT code (100 atoms): 364 s on 16 vCPUs (AMD EPYC)."]}